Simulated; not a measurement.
{"series": "Core levels of the products of the adsorption of SF4 on the close-packed faces of bare metals", "what_changes": "the metal", "about": "These values are gathered from the members' own records, and the series may have further members that aren't given here. A pair of members is compared in the methods that have both. The methods disagree on it if two put it in opposite orders, each by more than any stated margin, and it's otherwise too close to tell if one is within that margin. Signs are counted likewise. A percentage is null where the mean size is within the margin. Agreement between methods doesn't show that they're right.", "quantities": [{"quantity": "S 2p3/2 binding energy from the Fermi level, in eV", "methods_and_checks": ["Plane-wave PAW DFT in VASP 6.6.1, as the difference of total energies with and without a core hole, corrected on a surface for the hole's periodic images. Each functional takes the same structure, which r²SCAN+rVV10 in our DFT code relaxed, mostly from a learned potential's proposal. Each element's binding energies are tied to one measured line, so the functionals' agreement on their size shows little, and it's their changes between members that test them. The runs have a frozen core, and on our test molecules r²SCAN's 2p shifts of Al, Si, P and S were on average 6 to 7% larger than all-electron PySCF's, by up to 0.6 eV, and some metals' were off by as large a share or more. A small shift whose initial- and final-state parts nearly cancel can be off by a larger one. A member with unlike atoms of an element gives the sort that its note names. Unless the quantity names an element, that atom can be of another element from one member to the next, as the one that binds comes first. Outside metals each face has its own zero, its vacuum level, so a change of binding energy between faces includes that of their potentials, and spectra wouldn't show it as it stands. Members can differ in their site and coverage, and their own records have the known errors."], "members": [{"member": "bare Co(0001)", "note": "2p3/2 of S in F2S, bonded to 2 F, and to 3 Co of the surface; its sort is unchecked against measurements", "r²SCAN": 164.56, "RPBE": 164.58, "PBEsol": 164.64}, {"member": "bare Mo(110)", "note": "2p3/2 of S, bonded to 4 Mo of the surface; its sort is unchecked against measurements", "r²SCAN": 161.57, "RPBE": 161.68, "PBEsol": 161.78}, {"member": "bare Ru(0001)", "note": "2p3/2 of S in F3S, bonded to 3 F, and to 2 Ru of the surface; its sort is unchecked against measurements", "r²SCAN": 166.02, "RPBE": 165.93, "PBEsol": 165.94}, {"member": "bare W(110)", "note": "2p3/2 of S, bonded to 4 W of the surface; its sort is unchecked against measurements", "r²SCAN": 161.9, "RPBE": 161.98, "PBEsol": 162.06}, {"member": "bare Ir(111)", "note": "2p3/2 of S in F3S, bonded to 3 F, and to 3 Ir of the surface; its sort is unchecked against measurements", "r²SCAN": 166.12, "RPBE": 166.05, "PBEsol": 166.04}], "agreement": {"margin": 0.1, "all methods": {"on_each_member's_sign": {"agree": 5, "disagree": 0}, "on_each_pair's_order": {"agree": 9, "disagree": 0, "too_close_to_tell": 1}}, "RPBE against r²SCAN": {"on_each_member's_sign": {"agree": 5, "disagree": 0}, "on_each_pair's_order": {"agree": 9, "disagree": 0, "too_close_to_tell": 1}, "mean_difference": 0.01, "mean_absolute_difference_as_percent_of_the_mean_size": 0.0, "mean_absolute_difference_in_changes_between_members_as_percent_of_their_mean_size": 4.2}, "PBEsol against r²SCAN": {"on_each_member's_sign": {"agree": 5, "disagree": 0}, "on_each_pair's_order": {"agree": 9, "disagree": 0, "too_close_to_tell": 1}, "mean_difference": 0.058, "mean_absolute_difference_as_percent_of_the_mean_size": 0.1, "mean_absolute_difference_in_changes_between_members_as_percent_of_their_mean_size": 6.2}}}, {"quantity": "shift from free SF4's S bonded to 4 F, in eV", "methods_and_checks": ["Plane-wave PAW DFT in VASP 6.6.1, as the difference of total energies with and without a core hole, corrected on a surface for the hole's periodic images. Each functional takes the same structure, which r²SCAN+rVV10 in our DFT code relaxed, mostly from a learned potential's proposal. Each element's binding energies are tied to one measured line, so the functionals' agreement on their size shows little, and it's their changes between members that test them. The runs have a frozen core, and on our test molecules r²SCAN's 2p shifts of Al, Si, P and S were on average 6 to 7% larger than all-electron PySCF's, by up to 0.6 eV, and some metals' were off by as large a share or more. A small shift whose initial- and final-state parts nearly cancel can be off by a larger one. A member with unlike atoms of an element gives the sort that its note names. Unless the quantity names an element, that atom can be of another element from one member to the next, as the one that binds comes first. Outside metals each face has its own zero, its vacuum level, so a change of binding energy between faces includes that of their potentials, and spectra wouldn't show it as it stands. Members can differ in their site and coverage, and their own records have the known errors."], "members": [{"member": "bare Co(0001)", "note": "2p3/2 of S in F2S, bonded to 2 F, and to 3 Co of the surface; counted from free SF4's S bonded to 4 F; its sort is unchecked against measurements", "r²SCAN": -7.83, "RPBE": -7.63, "PBEsol": -7.31}, {"member": "bare Mo(110)", "note": "2p3/2 of S, bonded to 4 Mo of the surface; counted from free SF4's S bonded to 4 F; its sort is unchecked against measurements", "r²SCAN": -11.2, "RPBE": -10.87, "PBEsol": -10.53}, {"member": "bare Ru(0001)", "note": "2p3/2 of S in F3S, bonded to 3 F, and to 2 Ru of the surface; counted from free SF4's S bonded to 4 F; its sort is unchecked against measurements", "r²SCAN": -6.33, "RPBE": -6.19, "PBEsol": -5.93}, {"member": "bare W(110)", "note": "2p3/2 of S, bonded to 4 W of the surface; counted from free SF4's S bonded to 4 F; its sort is unchecked against measurements", "r²SCAN": -10.59, "RPBE": -10.33, "PBEsol": -10.08}, {"member": "bare Ir(111)", "note": "2p3/2 of S in F3S, bonded to 3 F, and to 3 Ir of the surface; counted from free SF4's S bonded to 4 F; its sort is unchecked against measurements", "r²SCAN": -5.72, "RPBE": -5.59, "PBEsol": -5.37}], "agreement": {"margin": 0.1, "all methods": {"on_each_member's_sign": {"agree": 5, "disagree": 0}, "on_each_pair's_order": {"agree": 10, "disagree": 0}}, "RPBE against r²SCAN": {"on_each_member's_sign": {"agree": 5, "disagree": 0}, "on_each_pair's_order": {"agree": 10, "disagree": 0}, "mean_difference": 0.212, "mean_absolute_difference_as_percent_of_the_mean_size": 2.5, "mean_absolute_difference_in_changes_between_members_as_percent_of_their_mean_size": 3.4}, "PBEsol against r²SCAN": {"on_each_member's_sign": {"agree": 5, "disagree": 0}, "on_each_pair's_order": {"agree": 10, "disagree": 0}, "mean_difference": 0.49, "mean_absolute_difference_as_percent_of_the_mean_size": 5.9, "mean_absolute_difference_in_changes_between_members_as_percent_of_their_mean_size": 5.0}}}, {"quantity": "F 1s binding energy from the Fermi level, in eV", "methods_and_checks": ["Plane-wave PAW DFT in VASP 6.6.1, as the difference of total energies with and without a core hole, corrected on a surface for the hole's periodic images. Each functional takes the same structure, which r²SCAN+rVV10 in our DFT code relaxed, mostly from a learned potential's proposal. Each element's binding energies are tied to one measured line, so the functionals' agreement on their size shows little, and it's their changes between members that test them. The runs have a frozen core, and on our test molecules r²SCAN's 2p shifts of Al, Si, P and S were on average 6 to 7% larger than all-electron PySCF's, by up to 0.6 eV, and some metals' were off by as large a share or more. A small shift whose initial- and final-state parts nearly cancel can be off by a larger one. A member with unlike atoms of an element gives the sort that its note names. Unless the quantity names an element, that atom can be of another element from one member to the next, as the one that binds comes first. Outside metals each face has its own zero, its vacuum level, so a change of binding energy between faces includes that of their potentials, and spectra wouldn't show it as it stands. Members can differ in their site and coverage, and their own records have the known errors."], "members": [{"member": "bare Co(0001)", "note": "1s of F, bonded to 3 Co of the surface; its sort is unchecked against measurements", "r²SCAN": 683.76, "RPBE": 683.75, "PBEsol": 683.84}, {"member": "bare Mo(110)", "note": "1s of F, bonded to 3 Mo of the surface; its sort is unchecked against measurements", "r²SCAN": 684.71, "RPBE": 684.64, "PBEsol": 684.77}, {"member": "bare Ru(0001)", "note": "1s of F, bonded to 3 Ru of the surface; its sort is unchecked against measurements", "r²SCAN": 683.09, "RPBE": 683.12, "PBEsol": 683.25}, {"member": "bare W(110)", "note": "1s of F, bonded to 3 W of the surface; its sort is unchecked against measurements", "r²SCAN": 684.94, "RPBE": 684.9, "PBEsol": 685.01}, {"member": "bare Ir(111)", "note": "1s of F, bonded to Ir of the surface; its sort is unchecked against measurements", "r²SCAN": 681.68, "RPBE": 681.82, "PBEsol": 681.89}], "agreement": {"margin": 0.1, "all methods": {"on_each_member's_sign": {"agree": 5, "disagree": 0}, "on_each_pair's_order": {"agree": 10, "disagree": 0}}, "RPBE against r²SCAN": {"on_each_member's_sign": {"agree": 5, "disagree": 0}, "on_each_pair's_order": {"agree": 10, "disagree": 0}, "mean_difference": 0.01, "mean_absolute_difference_as_percent_of_the_mean_size": 0.0, "mean_absolute_difference_in_changes_between_members_as_percent_of_their_mean_size": 6.0}, "PBEsol against r²SCAN": {"on_each_member's_sign": {"agree": 5, "disagree": 0}, "on_each_pair's_order": {"agree": 10, "disagree": 0}, "mean_difference": 0.116, "mean_absolute_difference_as_percent_of_the_mean_size": 0.0, "mean_absolute_difference_in_changes_between_members_as_percent_of_their_mean_size": 4.8}}}, {"quantity": "shift from free SF4's F bonded to S, in eV", "methods_and_checks": ["Plane-wave PAW DFT in VASP 6.6.1, as the difference of total energies with and without a core hole, corrected on a surface for the hole's periodic images. Each functional takes the same structure, which r²SCAN+rVV10 in our DFT code relaxed, mostly from a learned potential's proposal. Each element's binding energies are tied to one measured line, so the functionals' agreement on their size shows little, and it's their changes between members that test them. The runs have a frozen core, and on our test molecules r²SCAN's 2p shifts of Al, Si, P and S were on average 6 to 7% larger than all-electron PySCF's, by up to 0.6 eV, and some metals' were off by as large a share or more. A small shift whose initial- and final-state parts nearly cancel can be off by a larger one. A member with unlike atoms of an element gives the sort that its note names. Unless the quantity names an element, that atom can be of another element from one member to the next, as the one that binds comes first. Outside metals each face has its own zero, its vacuum level, so a change of binding energy between faces includes that of their potentials, and spectra wouldn't show it as it stands. Members can differ in their site and coverage, and their own records have the known errors."], "members": [{"member": "bare Co(0001)", "note": "1s of F, bonded to 3 Co of the surface; counted from free SF4's F bonded to S (the mean of 4 such atoms, at 693.94 eV in r²SCAN, which lie from 692.80 to 695.08); its sort is unchecked against measurements", "r²SCAN": -5.16, "RPBE": -5.18, "PBEsol": -4.94}, {"member": "bare Mo(110)", "note": "1s of F, bonded to 3 Mo of the surface; counted from free SF4's F bonded to S (the mean of 4 such atoms, at 693.94 eV in r²SCAN, which lie from 692.80 to 695.08); its sort is unchecked against measurements", "r²SCAN": -4.6, "RPBE": -4.62, "PBEsol": -4.37}, {"member": "bare Ru(0001)", "note": "1s of F, bonded to 3 Ru of the surface; counted from free SF4's F bonded to S (the mean of 4 such atoms, at 693.94 eV in r²SCAN, which lie from 692.80 to 695.08); its sort is unchecked against measurements", "r²SCAN": -5.8, "RPBE": -5.72, "PBEsol": -5.47}, {"member": "bare W(110)", "note": "1s of F, bonded to 3 W of the surface; counted from free SF4's F bonded to S (the mean of 4 such atoms, at 693.94 eV in r²SCAN, which lie from 692.80 to 695.08); its sort is unchecked against measurements", "r²SCAN": -4.08, "RPBE": -4.13, "PBEsol": -3.96}, {"member": "bare Ir(111)", "note": "1s of F, bonded to Ir of the surface; counted from free SF4's F bonded to S (the mean of 4 such atoms, at 693.94 eV in r²SCAN, which lie from 692.80 to 695.08); its sort is unchecked against measurements", "r²SCAN": -6.69, "RPBE": -6.53, "PBEsol": -6.35}], "agreement": {"margin": 0.1, "all methods": {"on_each_member's_sign": {"agree": 5, "disagree": 0}, "on_each_pair's_order": {"agree": 10, "disagree": 0}}, "RPBE against r²SCAN": {"on_each_member's_sign": {"agree": 5, "disagree": 0}, "on_each_pair's_order": {"agree": 10, "disagree": 0}, "mean_difference": 0.03, "mean_absolute_difference_as_percent_of_the_mean_size": 1.3, "mean_absolute_difference_in_changes_between_members_as_percent_of_their_mean_size": 8.1}, "PBEsol against r²SCAN": {"on_each_member's_sign": {"agree": 5, "disagree": 0}, "on_each_pair's_order": {"agree": 10, "disagree": 0}, "mean_difference": 0.248, "mean_absolute_difference_as_percent_of_the_mean_size": 4.7, "mean_absolute_difference_in_changes_between_members_as_percent_of_their_mean_size": 8.6}}}, {"quantity": "shift from the substrate's own line, of a surface atom that the species has changed, in eV", "methods_and_checks": ["Plane-wave PAW DFT in VASP 6.6.1, as the difference of total energies with and without a core hole, corrected on a surface for the hole's periodic images. Each functional takes the same structure, which r²SCAN+rVV10 in our DFT code relaxed, mostly from a learned potential's proposal. Each element's binding energies are tied to one measured line, so the functionals' agreement on their size shows little, and it's their changes between members that test them. The runs have a frozen core, and on our test molecules r²SCAN's 2p shifts of Al, Si, P and S were on average 6 to 7% larger than all-electron PySCF's, by up to 0.6 eV, and some metals' were off by as large a share or more. A small shift whose initial- and final-state parts nearly cancel can be off by a larger one. A member with unlike atoms of an element gives the sort that its note names. Unless the quantity names an element, that atom can be of another element from one member to the next, as the one that binds comes first. Outside metals each face has its own zero, its vacuum level, so a change of binding energy between faces includes that of their potentials, and spectra wouldn't show it as it stands. Members can differ in their site and coverage, and their own records have the known errors."], "members": [{"member": "bare Co(0001)", "note": "2p3/2 of surface Co bonded to 9 Co, and to F of the species; its own record has a doubt; its sort is unchecked against measurements", "r²SCAN": -0.05, "RPBE": -0.15, "PBEsol": -0.17}, {"member": "bare Mo(110)", "note": "3d5/2 of surface Mo bonded to 10 Mo, and to 2 F of the species; its sort is unchecked against measurements", "r²SCAN": 0.03, "RPBE": 0.0, "PBEsol": 0.02}, {"member": "bare Ru(0001)", "note": "3d5/2 of surface Ru bonded to 9 Ru, and to S of the species; its sort is unchecked against measurements", "r²SCAN": -0.3, "RPBE": -0.29, "PBEsol": -0.29}, {"member": "bare W(110)", "note": "4f7/2 of surface W bonded to 10 W, and to 2 F of the species; its sort is unchecked against measurements", "r²SCAN": 0.13, "RPBE": 0.12, "PBEsol": 0.13}, {"member": "bare Ir(111)", "note": "4f7/2 of surface Ir bonded to 9 Ir, and to F of the species; its sort is unchecked against measurements", "r²SCAN": 0.15, "RPBE": 0.15, "PBEsol": 0.15}], "agreement": {"margin": 0.1, "all methods": {"on_each_member's_sign": {"agree": 3, "disagree": 0, "too_close_to_tell": 2}, "on_each_pair's_order": {"agree": 7, "disagree": 0, "too_close_to_tell": 3}}, "RPBE against r²SCAN": {"on_each_member's_sign": {"agree": 3, "disagree": 0, "too_close_to_tell": 2}, "on_each_pair's_order": {"agree": 7, "disagree": 0, "too_close_to_tell": 3}, "mean_difference": -0.026, "mean_absolute_difference_as_percent_of_the_mean_size": 22.7, "mean_absolute_difference_in_changes_between_members_as_percent_of_their_mean_size": 23.1}, "PBEsol against r²SCAN": {"on_each_member's_sign": {"agree": 3, "disagree": 0, "too_close_to_tell": 2}, "on_each_pair's_order": {"agree": 7, "disagree": 0, "too_close_to_tell": 3}, "mean_difference": -0.024, "mean_absolute_difference_as_percent_of_the_mean_size": 21.2, "mean_absolute_difference_in_changes_between_members_as_percent_of_their_mean_size": 25.0}}}]}